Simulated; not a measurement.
{"formula": "Pb7O4(BO3)Br3", "space_group": "C2/c", "property": "relaxed structure and ground state", "method": {"name": "optB88-vdW", "program": "VASP 6.6.1", "in_general": "The crystal is relaxed with density functional theory in VASP, a plane-wave PAW code, using optB88-vdW, a nonlocal van der Waals functional, with spin. DFT starts from a learned potential's guess (PET-MAD or PET-OMat) where that lies near the starting structure, and from the starting structure too where the guess goes far. A few collinear magnetic orders are tried wherever a moment survives, and the relaxation keeps the starting symmetry unless such an order lowers it. All this is at 0 K, for perfectly ordered crystals, without zero-point energy, spin–orbit coupling or a Hubbard U. VASP gives the energies, forces and stresses, and our own optimiser moves the atoms and the cell, with the stress corrected for the finite cutoff.", "caveats": ["Spin–orbit coupling, which is left out, may narrow this gap. In our tests on 186 insulators with lead, pooled over methods from PBE and r²SCAN to hybrids and G₀W₀, it took 0.3 eV off the gap in the median, and up to 1.4."]}, "structure": {"cell": {"a": 16.394, "b": 9.017, "c": 21.491, "beta": 97.18}, "sites": [["Pb", "8f", 0.0324, 0.1529, 0.947], ["Pb", "8f", 0.0372, 0.2396, 0.1148], ["Pb", "8f", 0.1124, 0.461, 0.5146], ["Pb", "8f", 0.1143, 0.3647, 0.6832], ["Pb", "8f", 0.1414, 0.2332, 0.2829], ["Pb", "8f", 0.19, 0.0646, 0.5764], ["Pb", "8f", 0.2306, 0.1664, 0.8549], ["B", "8f", 0.2179, 0.0017, 0.7147], ["O", "8f", 0.015, 0.3471, 0.0188], ["O", "8f", 0.0648, 0.0454, 0.0499], ["O", "8f", 0.1023, 0.2607, 0.588], ["O", "8f", 0.1414, 0.4229, 0.1242], ["O", "8f", 0.1902, 0.1094, 0.1728], ["O", "8f", 0.2308, 0.0331, 0.2784], ["O", "8f", 0.2312, 0.1441, 0.6945], ["Br", "4c", 0.25, 0.25, 0], ["Br", "4e", 0, 0.9622, 0.25], ["Br", "8f", 0.0772, 0.4602, 0.8468], ["Br", "8f", 0.1692, 0.1416, 0.4177]], "relaxed_in": "optB88-vdW", "starting_structure": "a measured one from the Crystallography Open Database", "before_relaxation": {"space_group": "C2/c", "cell": {"a": 16.197, "b": 8.928, "c": 21.278, "beta": 97.88}, "sites": [["Pb", "8f", 0.0327, 0.1523, 0.9465], ["Pb", "8f", 0.0384, 0.2387, 0.1143], ["Pb", "8f", 0.1122, 0.4602, 0.5144], ["Pb", "8f", 0.1144, 0.3654, 0.6833], ["Pb", "8f", 0.1393, 0.2347, 0.2827], ["Pb", "8f", 0.1901, 0.0647, 0.5756], ["Pb", "8f", 0.2295, 0.1655, 0.8533], ["B", "8f", 0.2165, 0.0036, 0.716], ["O", "8f", 0.0158, 0.3455, 0.0181], ["O", "8f", 0.066, 0.0442, 0.0491], ["O", "8f", 0.1024, 0.2611, 0.5892], ["O", "8f", 0.1428, 0.4212, 0.1253], ["O", "8f", 0.1899, 0.1037, 0.1706], ["O", "8f", 0.2286, 0.0388, 0.279], ["O", "8f", 0.2336, 0.1463, 0.6986], ["Br", "4c", 0.25, 0.25, 0], ["Br", "4e", 0, 0.9516, 0.25], ["Br", "8f", 0.0765, 0.4611, 0.8505], ["Br", "8f", 0.1693, 0.1418, 0.417]]}}, "values": {"volume_Å3_per_atom": 21.89, "density_g_per_cm3": 7.64, "formation_energy_eV_per_atom": -1.449, "band_gap_eV": 1.85, "least_direct_gap_eV": 1.89, "magnetic_order": "none"}, "measured": ["Measured at an unlisted temperature: a = 16.197 Å, b = 8.928 Å, c = 21.278 Å and β = 97.88° (Dong et al., Inorganic Chemistry, 2013; COD 4336254). The relaxed volume is 3.4% larger. In the measured cell, the relaxed fractional coordinates put every atom within 0.10 Å of its measured place."], "notes_on_the_results": {"notes": ["Relaxed Pb₇O₄(BO₃)Br₃: space group C2/c, 72 atoms in the primitive cell, 21.89 Å³ per atom, 7.64 g/cm³", "Neighbours: Pb1 has 4 O at 2.38 to 2.44 Å, 3 Br (1 at 3.58, 1 at 3.64 and 1 at 3.71 Å) and 7 Pb at 3.68 to 3.95 Å [1 more Br at 4.33 Å]. Pb2 has 4 O (3 at 2.27 to 2.37 and 1 at 2.91 Å), 3 Br (1 at 3.45, 1 at 3.48 and 1 at 3.94 Å) and 9 Pb at 3.68 to 4.00 Å [1 more Br at 4.52 Å]. Pb3 has 4 O (2 at 2.36, 1 at 2.42 and 1 at 2.57 Å) and 4 Br at 3.49 to 3.81 Å [PbO₄Br₄ square antiprism; 1 more Br at 4.57 Å]. Pb4 has 4 O (2 at 2.24 to 2.37 and 2 at 2.73 to 2.75 Å, the nearest two 81° apart), 3 Br (1 at 3.24, 1 at 3.74 and 1 at 3.86 Å) and 6 Pb at 3.72 to 4.08 Å [1 more Br at 4.39 Å]. Pb5 has 3 O (1 at 2.33, 1 at 2.36 and 1 at 2.82 Å, the nearest two 80° apart) and 3 Br (1 at 2.99, 1 at 3.32 and 1 at 3.38 Å). Pb6 has 4 O (2 at 2.29 to 2.31 and 2 at 2.60 to 2.64 Å, the nearest two 79° apart) and 3 Br (1 at 3.46, 1 at 3.48 and 1 at 3.51 Å) [1 more Br at 4.07 Å]. Pb7 has 3 O (1 at 2.24, 1 at 2.44 and 1 at 2.51 Å) and 3 Br (1 at 3.19, 1 at 3.30 and 1 at 3.64 Å) [1 more O at 3.45 Å]. B has 3 O (1 at 1.38 and 2 at 1.39 Å). O1, O2 and O3 have 4 Pb at 2.24 to 2.44 Å. O4 has 4 Pb (1 at 2.24, 2 at 2.37 and 1 at 2.57 Å). O5 has 1 B at 1.39 Å and 4 Pb at 2.51 to 2.91 Å. O6 has 1 B at 1.39 Å and 3 Pb (1 at 2.33, 1 at 2.44 and 1 at 2.73 Å). O7 has 1 B at 1.38 Å and 3 Pb (1 at 2.36, 1 at 2.64 and 1 at 2.75 Å). Br1 has 8 Pb at 3.19 to 3.71 Å. Br2 has 6 Pb (2 at 3.38, 2 at 3.86 and 2 at 3.94 Å, the nearest two 87° apart). Br3 has 7 Pb at 3.24 to 3.74 Å. Br4 has 6 Pb at 2.99 to 3.58 Å. The shortest Pb–B distance is 2.94 Å.", "Formation energy: −1.449 eV per atom, from fcc Pb (space group Fm-3m), α-rhombohedral B (space group R-3m), O₂ molecules and solid Br₂ (space group Cmce).", "Magnetism: no moments survive from a start with parallel spins.", "Band gap (optB88-vdW): 1.85 eV, indirect, from a point near k = (0.13, 0.4, 0) to Γ. At their nearest, the two edges' k-points lie 0.28 Å⁻¹ apart. The least direct gap is 1.89 eV, at Γ. Spin–orbit coupling, which is left out, may narrow this gap. In our tests on 186 insulators with lead, pooled over methods from PBE and r²SCAN to hybrids and G₀W₀, it took 0.3 eV off the gap in the median, and up to 1.4. Here k is in the reciprocal axes of the conventional cell."]}, "run_times": {"this_calculation": ["The learned potential PET-MAD, first guess at the structure, which DFT may not use (72 atoms): 17 s on 4 vCPUs (AMD EPYC).", "VASP, optB88-vdW single point (72 atoms, 4 k-points, spin-polarised, light settings): 19 min on 32 vCPUs (AMD EPYC).", "The learned potential PET-OMat, finite-difference Hessian to precondition DFT's relaxation, 2 runs (72 atoms): 20 to 30 s each on 4 vCPUs (AMD EPYC).", "VASP, optB88-vdW relaxation, 2 runs (72 atoms): 50 min (4 k-points, 5 steps) and 79 min (16 k-points, 3 steps) on 32 vCPUs (AMD EPYC).", "VASP, optB88-vdW single point with band energies (72 atoms, 9 k-points, bands at 46 k-points): 99 min on 32 vCPUs (AMD EPYC).", "Together these used 132 vCPU-hours."]}}